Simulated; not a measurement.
{"formula": "MgVSi2O6", "space_group": "C2/c", "property": "Bader charges", "method": {"name": "r²SCAN+U (U = 1 eV on V), with Bader's analysis of the density", "program": "our DFT code", "known_error": "In our tests on over 100 crystals, our DFT code's and VASP's mean charges of an element differed by 0.01 e in the median, and by about 0.3 e at most, in perchlorates, where our DFT code's match a calculation with all the electrons."}, "notes": ["Sites are numbered by element in the order of the structure's list, and are given only where an element's atoms differ by 0.05 e or more.", "A Bader charge is not an oxidation state: in a salt it's usually smaller, and in an alloy it also counts how the atoms share the space.", "Our own script averages the atoms' charges, and gives any maximum of the density on a bond between two like atoms of a non-metal or metalloid to those atoms.", "The remaining notes are on the crystal's structure and ground state.", "In our tests on oxides, the gap in r²SCAN with a U missed measured ones by 0.5 eV on average, and was about as often too wide as too narrow.", "r²SCAN+U can choose the wrong magnetic order, or give one to a crystal that really has none."], "caution": "The crystal's structure or ground state is in some doubt; see the notes after the results.", "values": {"mean_charges_e": {"Mg": 1.77, "V": 1.53, "Si": 3.32, "O": -1.66}, "charges_of_unlike_sites_e": {"O1": -1.66, "O2": -1.63, "O3": -1.69}, "mean_basin_volumes_Å3": {"Mg": 4.6, "V": 11.2, "Si": 2.8, "O": 14.6}}, "structure": {"cell": {"a": 10.078, "b": 8.81, "c": 5.287, "beta": 111.5}, "sites": [["Mg", "4e", 0, 0.0984, 0.25], ["V", "4e", 0, 0.7298, 0.25], ["Si", "8f", 0.2106, 0.4099, 0.2077], ["O", "8f", 0.1172, 0.0885, 0.6669], ["O", "8f", 0.1284, 0.2522, 0.1716], ["O", "8f", 0.1533, 0.471, 0.8867]], "relaxed_in": "r²SCAN+U (U = 1 eV on V)", "starting_structure": "a calculated one from the Alexandria database"}, "ground_state": {"method": "r²SCAN+U", "program": "our DFT code", "energy_above_hull_meV_per_atom": 29, "magnetic_order": "antiferromagnetic"}, "notes_on_the_results": {"notes": ["The remaining notes are on the crystal's structure and ground state.", "Another structure of this formula, one from the Materials Project in space group Pbca, lies 13 meV per atom below the crystal."]}, "run_times": {"this_property": ["Our DFT code, r²SCAN+U single point with Bader charges (40 atoms, 112 k-points, spin-polarised): 87 s on 16 vCPUs (AMD EPYC)."]}}